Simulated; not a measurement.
{"material": "amorphous Si₅₆Ge₃₆Ca₈ oxide", "nominal_atomic_percent": {"Ca": 2.74, "Ge": 12.33, "O": 65.75, "Si": 19.18}, "how_its_cells_were_made": "The learned potential PET-MAD-S 1.6 cooled 6 melts of about 99 atoms (starting temperature 3900 to 4400 K) at 87 to 98 K/ps, with its pressure corrected to DFT's, to 45% of their starting temperature, and then to 300 K in a few ps. VASP, in r²SCAN+rVV10 without spin, then relaxed each glass's atoms and volume at 0 K. Springs kept the hot anions from pairing. So fast a quench leaves more disorder than a real glass has, and the composition may really crystallise or unmix.", "cell": "Number 2 of 6. One cell's values scatter about the glass's.", "atoms_in_the_cell": {"Ca": 3, "Ge": 12, "O": 65, "Si": 19}, "structure": {"method": "A learned potential's quench, last relaxed in r²SCAN+rVV10 by our DFT code.", "cubic_cell_side_angstrom": 11.403, "positions_angstrom": {"Ca": [[3.38, 4.79, 9.54], [11.32, 5.12, 2.1], [0.08, 0.95, 7.93]], "Ge": [[11.25, 9.3, 8.96], [6.41, 2.23, 3.17], [7.34, 4.66, 1.89], [9.19, 6.18, 0.17], [4.36, 4.52, 2.9], [0.69, 0.39, 1.75], [6.05, 6.41, 10.61], [6.95, 10.68, 2.94], [7.83, 8.83, 0.45], [11.37, 5.62, 6.75], [7.98, 6.13, 8.43], [2.35, 3.0, 1.05]], "O": [[1.59, 6.97, 4.2], [7.53, 3.58, 3.34], [10.44, 6.85, 5.86], [10.02, 3.6, 10.55], [4.34, 3.64, 8.02], [8.89, 1.19, 10.4], [0.95, 4.72, 9.75], [3.65, 1.73, 6.29], [6.62, 0.8, 2.15], [3.54, 0.1, 11.18], [0.6, 2.09, 9.64], [9.15, 7.79, 0.88], [6.96, 3.21, 0.93], [6.68, 8.15, 10.74], [8.23, 4.75, 7.4], [1.36, 0.47, 5.81], [8.47, 10.92, 3.77], [8.33, 2.55, 5.99], [10.64, 10.83, 9.61], [1.54, 10.38, 1.24], [3.55, 8.64, 8.71], [10.59, 4.05, 6.51], [0.7, 3.47, 0.62], [2.02, 1.55, 1.92], [7.51, 3.34, 9.78], [6.33, 6.2, 8.88], [6.1, 1.7, 7.33], [11.03, 6.03, 11.38], [1.36, 10.04, 8.33], [3.9, 1.16, 8.8], [4.34, 6.81, 10.57], [10.44, 9.08, 7.46], [11.27, 6.38, 8.3], [3.08, 4.46, 1.64], [3.39, 0.01, 4.27], [0.1, 0.34, 3.37], [5.71, 10.14, 4.05], [1.61, 5.35, 6.22], [8.92, 9.01, 5.44], [4.76, 2.81, 2.96], [8.69, 10.24, 11.3], [2.01, 6.87, 9.91], [9.11, 5.1, 1.67], [3.08, 8.93, 11.31], [9.49, 2.49, 8.24], [7.87, 11.39, 6.33], [5.53, 1.85, 10.7], [5.36, 4.58, 10.73], [3.42, 10.54, 6.78], [6.34, 1.44, 4.74], [7.3, 5.87, 0.39], [2.17, 8.26, 6.48], [3.4, 8.81, 4.18], [9.03, 6.13, 9.8], [1.03, 4.43, 3.76], [3.11, 2.69, 10.89], [3.57, 5.17, 4.32], [10.36, 11.21, 5.62], [4.06, 10.22, 2.01], [10.71, 0.51, 0.72], [5.77, 5.44, 2.43], [0.87, 9.53, 4.6], [8.32, 7.5, 7.43], [6.97, 9.33, 1.87], [11.27, 8.07, 10.12]], "Si": [[8.86, 10.61, 5.3], [9.76, 11.34, 10.92], [3.08, 10.29, 0.74], [0.35, 11.05, 4.79], [4.02, 1.4, 10.38], [7.14, 1.44, 6.13], [4.16, 10.12, 3.62], [1.96, 5.38, 4.6], [9.56, 8.04, 6.57], [2.0, 8.38, 4.86], [2.65, 9.36, 7.58], [9.14, 3.52, 6.99], [4.54, 2.15, 7.62], [3.02, 0.36, 5.79], [3.25, 7.89, 10.12], [8.96, 2.65, 9.78], [6.29, 3.27, 10.86], [0.24, 3.42, 10.41], [0.39, 6.41, 9.9]]}}, "density": {"method": "The volume that VASP's r²SCAN+rVV10 gave after the learned potential's quench.", "known_error": "It was 4% from the measured density (root mean square) in 45 oxide glasses and dense films.", "g_per_cm3": 2.87}, "thermal_conductivity": {"method": "Calculated by the harmonic theory of Allen and Feldman, in r²SCAN+rVV10 without spin, by our plane-wave PAW DFT code. That relaxed the cell's atoms again at its volume, to 0.003 eV/Å, and found its force constants by perturbation theory, at 500 eV and Γ. They were interpolated to 4×4×4 wavevectors, with the long-ranged forces of the Born charges. A mode's diffusivity sums its couplings to the others by the heat flux, and we gave that sum's delta function a Gaussian's standard deviation of 1.4 meV, which is four spacings of the lower half of the modes. The modes have Bose–Einstein statistics, and the structure is frozen at every temperature. Anharmonicity, the long free paths of sound waves, any electrons' heat and a film's interfaces are left out.", "known_error": "It usually reads low, and it failed its check on films. For about 55 bulk oxide glasses at room temperature, it gave a median 0.8 of the measured value, and 0.65 to 1.1 for eight in ten. About a quarter of those were measured as diffusivities, which we multiplied by our own heat capacities. For 19 oxide and nitride films the median was 0.8 too, but that range was 0.5 to 1.6, and it predicted the changes between one laboratory's films no better than assuming none. In–Zn and In–Ga–Zn oxides read 0.45 to 0.75, and no oxide of Hf or Zr could be checked. Other temperatures are nearly unchecked, and the cold values can be much lower still, as Si₃N₄'s was at 100 K.", "at_300_k_w_per_m_k": 0.734, "along_x_y_and_z_at_300_k_w_per_m_k": [0.741, 0.762, 0.698], "by_temperature_w_per_m_k": {"100 K": 0.416, "150 K": 0.547, "200 K": 0.631, "250 K": 0.69, "300 K": 0.734, "400 K": 0.793, "500 K": 0.831, "600 K": 0.856}}, "dielectric_response": {"method": "Perturbation theory in r²SCAN+rVV10 by our DFT code, on a shifted 2×2×2 mesh, with the ions' part from the harmonic modes at Γ. One soft mode can dominate that part in a cell.", "known_error": "These weren't themselves checked against measurements. In 356 oxide cells both constants were a median 2% above those of a method in VASP, whose static constant erred by about 25% against measured oxides. That one was 1.6 to 1.8 times too high for five of nine films with much La or Zr, and only 0.4 to 0.6 of the four highest measured constants, those of Nb₂O₅, SrTa₂O₆, LaLuO₃ and a bismuth borate.", "electronic_dielectric_constant": 2.4, "static_dielectric_constant": 5.47, "mean_born_charges_e": {"Ca": 2.38, "Ge": 3.23, "O": -1.66, "Si": 3.27}}, "run_times": ["r²SCAN+rVV10 relaxation, perturbation theory with a field and Allen–Feldman sums in our DFT code (99 atoms): 489 s on 16 vCPUs (AMD EPYC)."]}